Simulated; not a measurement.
{"property": "formation energy and charge levels of a defect in a 2D semiconductor or insulator", "host": "monolayer ZrSe₂ (1T)", "formula": "ZrSe2", "defect": "B on a site of Se", "symbol": "B_Se", "series": ["Atoms on a site of Se, in monolayer ZrSe₂, with what is put in changing", "Monolayers with B on the site of an anion, with the host changing"], "method": "Plane-wave PAW DFT in our DFT code, on a free-standing monolayer that repeats only in its plane, with no symmetry and no vibrations. r²SCAN+rVV10 made 73 rough relaxations in a cell of 36 sites at one k-point, from different sites, remade bonds, random moves and net spins, and from the lowest neutral shapes among 120 relaxations in a learned potential. The search had no starts from the learned potential PET-MAD. In 3,051 other cases its starts gave a neutral form over 0.1 eV (4% of a typical gap) below the other first starts' in 1.0%, and such a form of another defect in 2.4%. That test covered only neutral states. r²SCAN+rVV10 relaxed the lowest few at each charge in the main cell of 108 sites at Γ, and HSE06, which has no dispersion here, relaxed the lowest few of those, and each charge's shape at the next. r²SCAN+rVV10 also tried HSE06's lowest. rev-vdW-DF2 relaxed only r²SCAN+rVV10's lowest, or failing that HSE06's. Each of these three functionals has its own lattice, which is held. Forces were brought under 0.025 eV/Å. The charges from −2 to +2 were tried. The screened hybrid is a single point on HSE06's structure. It is r²SCAN with a share of exact exchange that follows the sheet's calculated screening, from 7% at short range to 100% at long range. Spin–orbit coupling is only in the values that name it, which are single points with any moment along the normal. Each listed charge's lowest state in the main cell was tested by our DFT code's search for lower electronic states. A charged cell is corrected to a lone defect by our own form of the dielectric-slab correction (after Komsa and others, Phys. Rev. X 4, 031044), with r²SCAN+rVV10's static polarisabilities and the far atoms' potentials. The large cell has 192 sites.", "lab_check_and_known_error": "This kind missed its lab check for levels, sites and ionisation energies, and passed it for the type of doping. The levels were measured by tunnelling in Mo and W dichalcogenides on substrates, while these sheets are free, and are themselves uncertain by 0.1 to 0.35 eV. With spin–orbit shifts added, HSE06's one-electron levels missed 21 measured depths by 0.30 eV on average (14% of the gap, against a mark of 10%), mostly by being shallower, and ordered 87% of clearly different pairs rightly. Its charge transition levels missed 12 by 0.29 eV (15%), the screened hybrid's by 0.27 (14%), and both ordered only 55% rightly. HSE06 had the measured type of doping in 24 of 26 cases, and the site, shape or spin in 10 of 14, some of them measured on thicker crystals, and two hosts' ionisation energies missed by 3% on average. Before doubtful measurements were set aside those were 25 of 29, 10 of 15 and, for three hosts, 6%. No formation energy was checked against a measurement. In r²SCAN+rVV10, and mostly in Mo and W dichalcogenides, a cell about twice as large moved formation energies and levels by 0.02 eV on average (under 1% of the mean energy or gap), though a shallow carrier's can move by 0.2. In that functional VASP repeated 49 formation energies to 0.02 eV on average (0.7% of their mean size), and 99 levels to under 0.01 eV (0.3% of the gap). In 59 cases from across this kind, a search with three times the starts found an HSE06 state that was over 0.1 eV lower (4% of a typical gap) at 10 of 195 charges, by up to 0.85 eV, though at none in a Mo or W dichalcogenide.", "definitions": "A defect counts as named while its guests stay near their sites and no other atom leaves its own by most of a bond. Other defects of the same atoms, such as swaps, weren't searched in full. Charge transition levels are thermodynamic, between the lowest shapes and spins found at each charge, and include the weakly screened energy of charging a sheet in vacuum. Of the band gaps, only the screened hybrid's and G₀W₀'s have that energy too, so a level just beyond another method's edge (a negative depth) can be inside a free sheet's gap. The screened hybrid's depths can be a few tenths of an eV too large, as its gap is mostly wider than G₀W₀'s and lacks spin–orbit coupling. A substrate or a dielectric would narrow the gap, and make donors and acceptors shallower. A carrier spreads over the cell if its mean weight on the outer half of the atoms is over 60% of that on all. A charge that is only such a carrier isn't counted, and a method that doesn't hold a charge has no value for its levels. A defect that is positive at mid-gap acts as a donor, and one that is negative as an acceptor, while a neutral one may still be a deep trap. There two charges are given where a level lies within 0.1 eV, and a neutral defect's spread carrier counts as given up. The screening length is 2π times the in-plane polarisability. One-electron levels are Kohn–Sham eigenvalues above that method's valence band, aligned by the far atoms with no charge correction. They're among the ten bands on either side of the last filled one, less those that spread over the cell. Without spin or spin–orbit coupling each holds two electrons. HSE06's solid reservoirs have r²SCAN+rVV10's cells, which are scaled to its own minimum unless they hold layers, chains or molecules. In a limit that is rich in one of the host's elements, the monolayer sets the other's, and no further compound is considered. A method in which the monolayer is unstable against its elements has no such limits. Heights count from the bent sheet, and nearest atoms are in Å from the defect's middle, with z along the normal. Moments are Hirshfeld's. A small v is a vacancy.", "notes": ["The charge +3 wasn't tried, and may be stable too."], "host_values": {"lattice_constants_Å": {"HSE06": [3.792], "r²SCAN+rVV10": [3.793], "rev-vdW-DF2": [3.777]}, "bonds_in_HSE06_Å": {"Zr–Se": [2.69]}, "band_gap_eV": {"HSE06": 1.21, "screened hybrid": 1.82, "r²SCAN+rVV10": 0.84, "rev-vdW-DF2": 0.46, "r²SCAN+rVV10 with spin–orbit coupling": 0.69, "G₀W₀ from r²SCAN, on HSE06's structure": 1.74}, "valence_band_from_the_vacuum_eV": {"HSE06": -6.18, "screened hybrid": -6.5, "r²SCAN+rVV10": -5.99, "rev-vdW-DF2": -5.76, "r²SCAN+rVV10 with spin–orbit coupling": -5.83}, "static_screening_length_in_r²SCAN+rVV10_Å": 169.1, "carriers_trapped_by_the_perfect_sheet": {"about": "In the same cells and methods, the sheet with no defect was searched for a pair of holes or of electrons that traps itself, from joined atoms and broken bonds, and in HSE06 for a single carrier, from a few distortions. A positive depth means that they are lower trapped than in the band, and a negative one that the state is metastable. No barrier to trapping was calculated, and none of this was checked against a measurement.", "states": [{"carriers": "two holes", "structure_in_HSE06": "Of the host's atoms, these have drawn together: Se–Se from 3.79 to 2.39 Å. Of the host's atoms, these have drawn apart: Se–Zr from 2.69 to 3.69 Å (×2). The sheet bends by 0.3 Å across the cell.", "transition": "(+2/0)", "above_the_valence_band_eV": {"HSE06": -0.48, "screened hybrid": -0.25, "r²SCAN+rVV10": -0.73}}]}, "formation_energy_eV_per_formula_unit": {"HSE06": -4.71, "r²SCAN+rVV10": -4.49, "rev-vdW-DF2": -3.9}}, "formation_energy_when_neutral_eV": {"caution": "Some of these results are doubtful; see the notes after them.", "from α-B and solid Se (P3_121)": {"HSE06": 4.71, "r²SCAN+rVV10": 4.68, "rev-vdW-DF2": 4.1, "r²SCAN+rVV10 in the large cell": 4.77}, "on the two limits": "They are lower bounds, since a guest's own compounds with the host's elements may form first, which can raise them by several eV.", "Zr-rich, with B from α-B": {"HSE06": 2.36, "r²SCAN+rVV10": 2.43, "rev-vdW-DF2": 2.15}, "Se-rich, with B from α-B": {"HSE06": 4.71, "r²SCAN+rVV10": 4.68, "rev-vdW-DF2": 4.1}, "notes_on_the_results": {"caution": ["A carrier spreads over the cell, so this value depends on the cell's size. In r²SCAN+rVV10 it moves by +0.23 eV from Γ to the zone's boundary."]}}, "charge_with_the_Fermi_level_at_mid_gap": {"HSE06": "+1", "screened hybrid": "+1", "r²SCAN+rVV10": "+1", "rev-vdW-DF2": "+1"}, "charges_stable_within_the_gap": {"HSE06": [2, 1, 0], "screened hybrid": [2, 1, 0, -2]}, "charge_transition_levels": [{"transition": "(+2/+1)", "from_the_vacuum_eV": {"HSE06": -5.93, "screened hybrid": -5.93, "r²SCAN+rVV10": -5.92, "rev-vdW-DF2": -5.94, "r²SCAN+rVV10 with spin–orbit coupling": -5.91, "r²SCAN+rVV10 in the large cell": -5.93}, "above_the_valence_band_eV": {"HSE06": 0.25, "screened hybrid": 0.57, "r²SCAN+rVV10": 0.07, "rev-vdW-DF2": -0.18, "r²SCAN+rVV10 with spin–orbit coupling": -0.08, "r²SCAN+rVV10 in the large cell": 0.06}, "below_the_conduction_band_eV": {"HSE06": 0.96, "screened hybrid": 1.26, "r²SCAN+rVV10": 0.77, "rev-vdW-DF2": 0.64, "r²SCAN+rVV10 with spin–orbit coupling": 0.77, "r²SCAN+rVV10 in the large cell": 0.78}}, {"transition": "(+1/0)", "caution": "Some of these results are doubtful; see the notes after them.", "from_the_vacuum_eV": {"HSE06": -5.18, "screened hybrid": -5.21, "r²SCAN+rVV10": -5.32, "rev-vdW-DF2": -5.45, "r²SCAN+rVV10 with spin–orbit coupling": -5.31, "r²SCAN+rVV10 in the large cell": -5.3}, "above_the_valence_band_eV": {"HSE06": 1.0, "screened hybrid": 1.29, "r²SCAN+rVV10": 0.67, "rev-vdW-DF2": 0.31, "r²SCAN+rVV10 with spin–orbit coupling": 0.52, "r²SCAN+rVV10 in the large cell": 0.69}, "below_the_conduction_band_eV": {"HSE06": 0.21, "screened hybrid": 0.53, "r²SCAN+rVV10": 0.17, "rev-vdW-DF2": 0.15, "r²SCAN+rVV10 with spin–orbit coupling": 0.17, "r²SCAN+rVV10 in the large cell": 0.15}, "notes_on_the_results": {"caution": ["A carrier spreads over the cell, so this is a shallow, band-like level whose depth is mostly set by the cell's size, above all in the screened hybrid. In r²SCAN+rVV10 it moves by +0.07 eV from Γ to the zone's boundary."]}}, {"transition": "(0/-1)", "caution": "Some of these results are doubtful; see the notes after them.", "from_the_vacuum_eV": {"HSE06": -4.71, "screened hybrid": -4.81, "r²SCAN+rVV10": -4.78, "rev-vdW-DF2": -4.8, "r²SCAN+rVV10 with spin–orbit coupling": -4.78, "r²SCAN+rVV10 in the large cell": -4.79}, "above_the_valence_band_eV": {"HSE06": 1.47, "screened hybrid": 1.69, "r²SCAN+rVV10": 1.21, "rev-vdW-DF2": 0.96, "r²SCAN+rVV10 with spin–orbit coupling": 1.06, "r²SCAN+rVV10 in the large cell": 1.2}, "below_the_conduction_band_eV": {"HSE06": -0.27, "screened hybrid": 0.14, "r²SCAN+rVV10": -0.37, "rev-vdW-DF2": -0.51, "r²SCAN+rVV10 with spin–orbit coupling": -0.37, "r²SCAN+rVV10 in the large cell": -0.36}, "notes_on_the_results": {"caution": ["A carrier spreads over the cell at one of the two charges, so this value depends on the cell's size. In r²SCAN+rVV10 it moves by -0.05 eV from Γ to the zone's boundary. At the charge -1 the carrier is lower when spread over the cell in HSE06, where a higher state that holds it is counted. In the screened hybrid the charge -1 is never the lowest (negative U)."]}}, {"transition": "(-1/-2)", "caution": "Some of these results are doubtful; see the notes after them.", "from_the_vacuum_eV": {"HSE06": -4.7, "screened hybrid": -4.86, "r²SCAN+rVV10": -4.8, "rev-vdW-DF2": -4.71, "r²SCAN+rVV10 with spin–orbit coupling": -4.8, "r²SCAN+rVV10 in the large cell": -4.84}, "above_the_valence_band_eV": {"HSE06": 1.48, "screened hybrid": 1.63, "r²SCAN+rVV10": 1.19, "rev-vdW-DF2": 1.05, "r²SCAN+rVV10 with spin–orbit coupling": 1.04, "r²SCAN+rVV10 in the large cell": 1.15}, "below_the_conduction_band_eV": {"HSE06": -0.27, "screened hybrid": 0.19, "r²SCAN+rVV10": -0.35, "rev-vdW-DF2": -0.6, "r²SCAN+rVV10 with spin–orbit coupling": -0.35, "r²SCAN+rVV10 in the large cell": -0.31}, "notes_on_the_results": {"caution": ["At the charge -1 the carrier is lower when spread over the cell in HSE06, where a higher state that holds it is counted. In the screened hybrid the charge -1 is never the lowest (negative U)."]}}, {"transition": "(0/-2)", "caution": "Some of these results are doubtful; see the notes after them.", "from_the_vacuum_eV": {"HSE06": -4.7, "screened hybrid": -4.84, "r²SCAN+rVV10": -4.79, "rev-vdW-DF2": -4.75, "r²SCAN+rVV10 with spin–orbit coupling": -4.79, "r²SCAN+rVV10 in the large cell": -4.82}, "above_the_valence_band_eV": {"HSE06": 1.48, "screened hybrid": 1.66, "r²SCAN+rVV10": 1.2, "rev-vdW-DF2": 1.01, "r²SCAN+rVV10 with spin–orbit coupling": 1.05, "r²SCAN+rVV10 in the large cell": 1.17}, "below_the_conduction_band_eV": {"HSE06": -0.27, "screened hybrid": 0.16, "r²SCAN+rVV10": -0.36, "rev-vdW-DF2": -0.55, "r²SCAN+rVV10 with spin–orbit coupling": -0.36, "r²SCAN+rVV10 in the large cell": -0.33}, "notes_on_the_results": {"caution": ["A carrier spreads over the cell at one of the two charges, so this value depends on the cell's size. In r²SCAN+rVV10 it moves by -0.07 eV from Γ to the zone's boundary."]}}], "agreement_of_the_methods": "HSE06, r²SCAN+rVV10 and rev-vdW-DF2 agree on the sign of the formation energy from the elements, and span 0.61 eV, or 13% of the largest. HSE06, screened hybrid, r²SCAN+rVV10 and rev-vdW-DF2 agree on its charge at mid-gap. From the vacuum, the 4 functionals' (+2/+1) levels span 0.02 eV, or 2% of HSE06's gap. From the vacuum, the 4 functionals' (+1/0) levels span 0.27 eV, or 22% of HSE06's gap. From the vacuum, the 4 functionals' (0/-1) levels span 0.10 eV, or 8% of HSE06's gap. From the vacuum, the 4 functionals' (-1/-2) levels span 0.16 eV, or 13% of HSE06's gap. From the vacuum, the 4 functionals' (0/-2) levels span 0.14 eV, or 12% of HSE06's gap.", "states": [{"charge": 2, "method": "HSE06", "net_spin_μB": 1, "structure": "One B lies 2.24 Å inwards and 0.39 Å sideways from a site of Se, with 2 Se at 2.04 Å and 3 Zr at 2.38 and 2.51 (×2) Å. The sheet bends by 0.2 Å across the cell.", "largest_moments_μB": ["Zr 0.27", "B 0.24", "Se 0.08", "Se 0.08"], "Bader_charges_e": ["B -0.37"], "one_electron_levels_in_the_gap_eV": {"HSE06": ["0.08: up, filled, 58% on Se, 24% on Zr, 18% on B", "1.07: down, empty, 44% on Zr, 37% on Se, 19% on B"], "r²SCAN+rVV10 with spin–orbit coupling": ["0.58: empty"]}, "charge_correction_eV": 1.63, "nearest_atoms": ["B 0.00 -0.19 -0.75", "Se 1.67 -0.96 -1.64", "Se -1.67 -0.96 -1.64", "Zr 0.00 -2.38 0.19", "Zr -1.86 1.44 -0.33", "Zr 1.86 1.44 -0.33", "Se 0.00 2.66 -1.88", "Se 3.58 0.29 1.42", "Se -3.58 0.29 1.42", "Se -1.82 3.43 1.39", "Se 1.82 3.43 1.39", "Se 1.94 -3.12 1.70", "Se -1.94 -3.12 1.70"]}, {"charge": 1, "method": "HSE06", "net_spin_μB": 0, "structure": "One B lies 2.06 Å inwards and 0.44 Å sideways from a site of Se, with 2 Se at 2.09 Å and 3 Zr at 2.27 and 2.46 (×2) Å. The sheet bends by 0.3 Å across the cell.", "Bader_charges_e": ["B -0.57"], "one_electron_levels_in_the_gap_eV": {"HSE06": ["0.20: filled, 48% on Se, 30% on Zr, 23% on B"], "r²SCAN+rVV10 with spin–orbit coupling": ["0.09 (×2): filled"]}, "charge_correction_eV": 0.41, "nearest_atoms": ["B 0.00 -0.22 -0.54", "Se 1.67 -0.99 -1.54", "Se -1.67 -0.99 -1.54", "Zr 0.00 -2.31 0.35", "Zr -1.80 1.44 -0.37", "Zr 1.80 1.44 -0.37", "Se 0.00 2.73 -1.91", "Se 3.59 0.35 1.41", "Se -3.59 0.35 1.41", "Se 1.82 3.45 1.37", "Se -1.82 3.45 1.37", "Se -2.00 -3.13 1.80", "Se 2.00 -3.13 1.80", "Se 0.00 -4.24 -1.39"], "next_states_found": [{"higher_by_eV": {"HSE06": 0.5}, "net_spin_μB": 2, "structure": "One B lies 2.23 Å inwards and 0.39 Å sideways from a site of Se, with 2 Se at 2.05 Å and 3 Zr at 2.38 and 2.51 (×2) Å. The sheet bends by 0.2 Å across the cell."}]}, {"charge": 0, "method": "HSE06", "net_spin_μB": 1, "structure": "One B lies 2.06 Å inwards and 0.44 Å sideways from a site of Se, with 2 Se at 2.09 Å and 3 Zr at 2.27 and 2.45 (×2) Å. The sheet bends by 0.3 Å across the cell.", "Bader_charges_e": ["B -0.58"], "electrons_spread_over_the_cell": 1, "one_electron_levels_in_the_gap_eV": {"HSE06": ["0.17: up, filled, 48% on Se, 30% on Zr, 22% on B", "0.18: down, filled, 47% on Se, 30% on Zr, 23% on B"], "r²SCAN+rVV10 with spin–orbit coupling": ["0.07 (×2): filled"]}, "nearest_atoms": ["B 0.19 0.11 -0.54", "Se 0.02 1.94 -1.54", "Se 1.69 -0.96 -1.54", "Zr 2.01 1.16 0.33", "Zr -0.34 -2.28 -0.35", "Zr -2.15 0.84 -0.36", "Se -2.36 -1.37 -1.90", "Se -2.09 2.94 1.41", "Se 1.50 -3.28 1.42", "Se -3.89 -0.15 1.38", "Se -2.08 -3.30 1.39", "Se 3.72 -0.16 1.79", "Se 1.72 3.30 1.79", "Se 3.68 2.12 -1.41"], "next_states_found": [{"higher_by_eV": {"HSE06": 0.34}, "net_spin_μB": 1, "structure": "One B lies 1.52 Å inwards and 0.50 Å sideways from a site of Se, with 1 Se at 2.04 Å and 3 Zr at 2.31 (×2) and 2.38 Å."}]}, {"charge": -1, "method": "HSE06", "net_spin_μB": 0, "structure": "One B lies 1.50 Å inwards and 0.51 Å sideways from a site of Se, with 1 Se at 2.08 Å and 3 Zr at 2.26 (×2) and 2.31 Å. The sheet bends by 0.2 Å across the cell.", "Bader_charges_e": ["B -0.94"], "one_electron_levels_in_the_gap_eV": {"HSE06": ["0.67: filled, 45% on Zr, 31% on Se, 24% on B"], "r²SCAN+rVV10 with spin–orbit coupling": ["0.42 (×2): filled"]}, "charge_correction_eV": 0.4, "nearest_atoms": ["B -0.22 -0.13 -0.02", "Se -1.52 -0.88 -1.46", "Zr 0.44 -2.29 -0.13", "Zr -1.76 1.53 -0.14", "Zr 1.77 1.02 -0.24", "Se 2.27 -1.15 -1.79", "Se 0.14 2.54 -1.79", "Se 3.84 0.10 1.39", "Se 2.01 3.27 1.39", "Se -3.52 0.27 1.57", "Se -1.53 -3.18 1.57", "Zr -3.45 -1.99 0.19", "Se -1.68 3.53 1.52", "Se 2.22 -3.22 1.53"], "next_states_found": [{"higher_by_eV": {"HSE06": 0.38}, "net_spin_μB": 2, "structure": "One B lies 0.57 Å inwards from a site of Se, with 3 Zr at 2.25 and 2.35 (×2) Å."}]}, {"charge": -2, "method": "HSE06", "net_spin_μB": 1, "structure": "One B lies 0.55 Å inwards from a site of Se, with 3 Zr at 2.18 and 2.28 (×2) Å.", "largest_moments_μB": ["B 0.38", "Zr 0.16", "Zr 0.14", "Zr 0.14"], "Bader_charges_e": ["B -1.24"], "one_electron_levels_in_the_gap_eV": {"HSE06": ["0.14 (×2): up, filled, 54% on Se, 26% on Zr, 21% on B", "0.21: down, filled, 49% on Se, 27% on Zr, 24% on B", "0.26: down, filled, 36% on Zr, 34% on Se, 30% on B", "1.11: down, empty, 51% on Zr, 27% on Se, 22% on B"], "r²SCAN+rVV10 with spin–orbit coupling": ["0.01: filled", "0.09: filled", "0.12: filled", "0.59: empty"]}, "charge_correction_eV": 1.66, "nearest_atoms": ["B 0.00 0.00 0.95", "Zr 0.00 -1.94 -0.04", "Zr -1.76 1.04 -0.05", "Zr 1.76 1.04 -0.05", "Se 1.96 -1.09 -1.69", "Se -1.96 -1.09 -1.69", "Se 0.00 2.31 -1.69", "Se -1.88 3.28 1.51", "Se 1.88 3.28 1.52", "Se 1.90 -3.21 1.54", "Se -1.90 -3.21 1.54", "Se -3.79 0.04 1.52", "Se 3.79 0.05 1.52"]}], "lowest_neutral_shapes_of_the_search": [{"method": "r²SCAN+rVV10, roughly, in the small cell", "above_the_lowest_eV": 0.0, "net_spin_μB": 1, "structure": "One B lies 2.05 Å inwards and 0.44 Å sideways from a site of Se, with 2 Se at 2.09 and 2.12 Å and 3 Zr at 2.29, 2.45 and 2.48 Å. The sheet bends by 0.1 Å across the cell."}, {"method": "r²SCAN+rVV10, roughly, in the small cell", "above_the_lowest_eV": 0.19, "net_spin_μB": 1, "structure": "One B lies 1.55 Å inwards and 0.50 Å sideways from a site of Se, with 1 Se at 2.05 Å and 3 Zr at 2.30 (×2) and 2.41 Å."}, {"method": "r²SCAN+rVV10, roughly, in the small cell", "above_the_lowest_eV": 0.7, "net_spin_μB": 3, "structure": "One B lies 0.50 Å inwards from a site of Se, with 3 Zr at 2.43 (×2) and 2.45 Å."}], "run_times": ["r²SCAN+rVV10 single point in our DFT code (36 atoms): 15 s on 4 vCPUs (AMD EPYC).", "r²SCAN+rVV10 rough relaxations of the search, up to eight in turn, in our DFT code, 15 runs (36 atoms): 61 to 1,204 s each on 4 vCPUs (AMD EPYC 9755).", "relaxations with a learned potential, and not DFT (36 atoms): 10 s on one shared H100.", "r²SCAN+rVV10 single point in our DFT code, 7 runs (108 atoms): 42 to 256 s each on 16 vCPUs (AMD EPYC, AMD EPYC 9755).", "r²SCAN+rVV10 relaxation in our DFT code, 13 runs (108 atoms): 248 to 845 s each on 16 vCPUs (AMD EPYC 9755, Intel Xeon 6975P-C, Intel Xeon Platinum 8488C).", "HSE06 single point in our DFT code (108 atoms): 16 s on one H200.", "HSE06 relaxation in our DFT code, 15 runs (108 atoms): 14 to 36 s each on one H100.", "HSE06 search for a lower electronic state in our DFT code, 5 runs (108 atoms): 40 to 67 s each on one H100.", "r²SCAN+rVV10 search for a lower electronic state in our DFT code, 5 runs (108 atoms): 446 to 1,136 s each on 16 vCPUs (AMD EPYC 9755, Intel Xeon Platinum 8375C).", "screened hybrid single point in our DFT code (108 atoms): 32 s on one H200.", "screened hybrid single point with a search for a lower electronic state in our DFT code, 5 runs (108 atoms): 57 to 190 s each on one H100.", "rev-vdW-DF2 single point in our DFT code (108 atoms): 57 s on 16 vCPUs (AMD EPYC).", "rev-vdW-DF2 relaxation with a search for a lower electronic state in our DFT code, 5 runs (108 atoms): 158 to 447 s each on 16 vCPUs (AMD EPYC 9755, Intel Xeon 6975P-C).", "r²SCAN+rVV10 spin–orbit single point in our DFT code (108 atoms): 15 s on one H200.", "r²SCAN+rVV10 spin–orbit single point with a search for a lower electronic state in our DFT code, 5 runs (108 atoms): 24 to 62 s each on one H100.", "r²SCAN+rVV10 single point in our DFT code (192 atoms): 14 s on one H200.", "r²SCAN+rVV10 relaxation in our DFT code, 5 runs (192 atoms): 30 to 46 s each on one H100."]}